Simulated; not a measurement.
{"formula": "K2Mn2CrO6", "space_group": "C2", "property": "effective masses", "method": {"name": "r²SCAN+U without spin–orbit coupling or phonons, as the bare bands' conductivity masses, averaged over each edge's carriers at 300 K", "program": "The DFT code and BoltzTraP2 26.3.1"}, "notes": ["A carrier's mass is the harmonic mean over directions.", "The distance to the next band is the least at one k-point, among the states within 0.1 eV of the edge.", "A density-of-states mass is that of one band with both spins which would hold as many carriers.", "The moments are held in their order, which a real crystal may have lost at 300 K. Another order, even of nearly the same energy, can halve or double a heavy mass.", "These masses can depend strongly on the U, and with the same U two codes differed by a quarter in one of our tests. Real carriers in such a crystal may hop as small polarons, which are left out.", "Coordinates of k are in the reciprocal axes of the conventional cell.", "The remaining notes are on the crystal's structure and ground state.", "In our tests on oxides, the gap in r²SCAN with a U missed measured ones by 0.5 eV on average, and was about as often too wide as too narrow.", "r²SCAN+U can choose the wrong magnetic order, or give one to a crystal that really has none.", "With a U, an order of the d orbitals can distort a crystal far more than it really does."], "caution": "Some of these results are doubtful; see the notes after them.", "structure": {"cell": {"a": 5.244, "b": 8.754, "c": 6.425, "beta": 106.67}, "sites": [["K", "2a", 0, 0, 0], ["K", "2a", 0, 0.3381, 0], ["Mn", "2b", 0, 0.5004, 0.5], ["Mn", "2b", 0, 0.833, 0.5], ["Cr", "2b", 0, 0.1704, 0.5], ["O", "4c", 0.1974, 0.3427, 0.672], ["O", "4c", 0.2174, 0.6664, 0.6607], ["O", "4c", 0.2285, 0.9993, 0.6591]], "relaxed_in": "r²SCAN+U (U = 1.7 eV on Mn and 1 eV on Cr)", "starting_structure": "a calculated one from the Alexandria database"}, "values": {"electron_mass_mₑ": 6.3, "electron_masses_by_direction_mₑ": {"at 12° from [10−1]": 2.7, "along [101]": 14, "along b": 34}, "electron_density_of_states_mass_mₑ": 6.1, "effective_density_of_conduction_states_at_300_K_per_cm3": 3.8e+20, "conduction_bottom_at": "near k = (0.51, 0, −0.51)", "distance_to_the_next_conduction_band_of_its_spin_eV": 0.35, "distance_to_the_conduction_bottom_of_the_other_spin_eV": 0.14, "hole_mass_mₑ": 5.4, "hole_masses_by_direction_mₑ": {"at 4° from [10−1]": 2.2, "at 8° from [101]": 19, "along b": 24}, "hole_density_of_states_mass_mₑ": 6.4, "effective_density_of_valence_states_at_300_K_per_cm3": 4e+20, "valence_top_at": "zone-boundary point k = (0, 0, 0.5)", "distance_to_the_next_valence_band_of_its_spin_eV": 1.57, "distance_to_the_valence_top_of_the_other_spin_eV": 0.47}, "ground_state": {"method": "r²SCAN+U", "program": "dft", "energy_above_hull_meV_per_atom": 22, "magnetic_order": "ferrimagnetic", "kind_of_order_is_decided_in_this_method": false}, "notes_on_the_results": {"notes": ["The gap of these bands, 1.27 eV, is well under HSE06's, 2.52, but HSE06 can overstate the gaps of such compounds, so either may be the nearer.", "The remaining notes are on the crystal's structure and ground state.", "The crystal's relaxation began in space group C2/m with 11 atoms in the primitive cell, and didn't keep that symmetry.", "Against the structure on which the magnetic orders were first compared, the lowest one's relaxation shifts atoms by up to 0.10 Å."], "on_the_method": {"known_error": "We have no test on magnets or on bands as narrow as its electrons' and holes', whose masses depend strongly on the functional and the U, and whose real carriers often hop as small polarons."}}, "run_times": {"this_property": ["r²SCAN+U single point with band energies, 5 runs (11 atoms, 294 k-points, spin-polarised): from 22 s (bands at 1 k-point) to 85 s (bands at 320 k-points) on 16 vCPUs (Intel Xeon), summing to 4.1 min.", "BoltzTraP2, band interpolation and Boltzmann transport (11 atoms, 5 bands, 362 irreducible k-points): 6 s on 4 vCPUs (AMD EPYC).", "Together these used 66 vCPU-minutes."]}}